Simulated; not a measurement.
{"formula": "Sc4MgC2Se", "space_group": "P-6m2", "property": "electric field gradients and quadrupole couplings", "method": {"name": "r²SCAN", "program": "dft", "known_error": "In our tests on 74 crystals, none a known magnet or with a U, 83 quadrupole couplings lay typically 10% from the measured ones, but small ones can be far off, and in four salts with nearly degenerate d orbitals Fe's Mössbauer splittings were mostly 1.6 to 3 times too large."}, "notes": ["The gradients are for atoms at rest. Vzz is the tensor's principal value of largest size. A coupling is the size of eQVzz/h, for the isotope's tabulated quadrupole moment Q (Stone, IAEA, INDC(NDS)-0833, 2021). A site's number counts its element's sites in the structure's order.", "The gradients are those of the magnetic state, whose order, uneven filling of the orbitals or slight distortion can give a site a gradient or an asymmetry that the structure's symmetry forbids. Where it makes a site's atoms differ, the largest is given. An NQR line leaves out the hyperfine field of that order, which would split it."], "caution": "Some of these results are doubtful; see the notes after them.", "values": {"sites": {"Sc1": {"Vzz_1e21_V_per_m2": 0.12, "asymmetry": 0.0, "Vzz_axis": "along c", "isotope": "45Sc", "quadrupole_coupling_size_MHz": 0.66, "highest_NQR_line_MHz": 0.141}, "Sc2": {"Vzz_1e21_V_per_m2": 1.39, "asymmetry": 0.0, "Vzz_axis": "along c", "isotope": "45Sc", "quadrupole_coupling_size_MHz": 7.37, "highest_NQR_line_MHz": 1.58}, "Mg": {"Vzz_1e21_V_per_m2": -1.3, "asymmetry": 0.0, "isotope": "25Mg", "quadrupole_coupling_size_MHz": 6.27, "highest_NQR_line_MHz": 1.88}, "C": {"Vzz_1e21_V_per_m2": 0.46, "asymmetry": 0.0}, "Se": {"Vzz_1e21_V_per_m2": 7.34, "asymmetry": 0.0}}}, "structure": {"cell": {"a": 3.424, "c": 14.283}, "sites": [["Sc", "2g", 0, 0, 0.3684], ["Sc", "2h", "1/3", "2/3", 0.1988], ["Mg", "1a", 0, 0, 0], ["C", "2i", "2/3", "1/3", 0.2815], ["Se", "1d", "1/3", "2/3", 0.5]], "relaxed_in": "r²SCAN", "starting_structure": "a calculated one from the Open Quantum Materials Database"}, "ground_state": {"method": "r²SCAN", "program": "dft", "energy_above_hull_meV_per_atom": 29, "magnetic_order": "antiferromagnetic", "kind_of_order_is_decided_in_this_method": false}, "notes_on_the_results": {"notes": ["At Mg, C and Se, a coarser mesh of k-points may change the gradient by up to a quarter, or by 0.04 × 10²¹ V/m² where it is small.", "The remaining notes are on the crystal's structure and ground state.", "The magnetic order is undecided, since the lowest states are too close to rank with confidence. Each spin is spread over several atoms or lies between them. The spin density's absolute value adds up to 1.02 μB per formula unit, and the moments within atomic spheres, without their signs, to 0.24. The state that counts as parallel spins has a net moment of 1.01 μB per formula unit. DFT often gives a metal weak moments that the real one lacks, so this one's may not be real."]}, "run_times": {"this_property": ["r²SCAN single point with electric field gradients, 2 runs (16 atoms, spin-polarised): 3.4 min (450 k-points) and 4.6 min (1,083 k-points) on 4 vCPUs (Intel Xeon)."]}}